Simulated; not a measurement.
{"formula": "C24H48N2O2", "space_group": "P-1", "property": "electric field gradients and quadrupole couplings", "method": {"name": "r²SCAN+rVV10", "program": "dft", "known_error": "In our tests on 74 crystals, 83 quadrupole couplings of various elements lay typically 10% from the measured ones, and within 25% four times in five, though small ones can be far off."}, "notes": ["The gradients are for atoms at rest. Vzz is the tensor's principal value of largest size. A coupling is the size of eQVzz/h, for the isotope's tabulated quadrupole moment Q (Stone, IAEA, INDC(NDS)-0833, 2021). A site's number counts its element's sites in the structure's order.", "Our tests had no ²H, and no ¹⁴N in a molecule. Where water or a CH₃, NH₃ or NH₄ group turns, a measured coupling is an average, and can be far smaller.", "The remaining notes are on the crystal's structure and ground state.", "In a crystal of molecules, the gap in r²SCAN+rVV10 was typically 35 to 45% narrower than by G₀W₀ in our tests."], "structure": {"cell": {"a": 5.094, "b": 10.122, "c": 11.069, "alpha": 84.75, "beta": 79.75, "gamma": 80.05}, "sites": [["C", "2i", 0.0159, 0.4105, 0.1563], ["C", "2i", 0.0161, 0.1817, 0.2664], ["C", "2i", 0.0494, 0.6668, 0.72], ["C", "2i", 0.3122, 0.3701, 0.1011], ["C", "2i", 0.3102, 0.1383, 0.2086], ["C", "2i", 0.3493, 0.3495, 0.5907], ["C", "2i", 0.3794, 0.2191, 0.0873], ["C", "2i", 0.3734, 0.8963, 0.288], ["C", "2i", 0.3653, 0.211, 0.5438], ["C", "2i", 0.3868, 0.7562, 0.2438], ["C", "2i", 0.3867, 0.1009, 0.647], ["C", "2i", 0.4066, 0.6471, 0.348], ["H", "2i", 0.0291, 0.8725, 0.644], ["H", "2i", 0.032, 0.4809, 0.8338], ["H", "2i", 0.0688, 0.3618, 0.3446], ["H", "2i", 0.1128, 0.8472, 0.793], ["H", "2i", 0.1102, 0.6131, 0.907], ["H", "2i", 0.1219, 0.9719, 0.1007], ["H", "2i", 0.164, 0.3717, 0.6579], ["H", "2i", 0.1855, 0.9194, 0.3538], ["H", "2i", 0.2622, 0.6392, 0.6795], ["H", "2i", 0.1902, 0.2063, 0.5005], ["H", "2i", 0.2026, 0.1147, 0.7162], ["H", "2i", 0.2121, 0.7537, 0.1994], ["H", "2i", 0.2228, 0.6622, 0.4173], ["H", "2i", 0.2612, 0.1918, 0.0225], ["H", "2i", 0.3593, 0.4233, 0.0115], ["H", "2i", 0.3367, 0.4272, 0.5156], ["H", "2i", 0.4007, 0.0026, 0.611], ["H", "2i", 0.4164, 0.5487, 0.3124], ["H", "2i", 0.44, 0.1585, 0.2722], ["H", "2i", 0.4394, 0.4, 0.1607], ["H", "2i", 0.4337, 0.2631, 0.8274], ["H", "2i", 0.4068, 0.8105, 0.9507], ["H", "2i", 0.4566, 0.8068, 0.5283], ["H", "2i", 0.4538, 0.0217, 0.8735], ["O", "2i", 0.0282, 0.0427, 0.9439], ["N", "2i", 0.3617, 0.9951, 0.1819]], "relaxed_in": "r²SCAN+rVV10", "starting_structure": "a measured one from the Crystallography Open Database"}, "values": {"sites": {"C1": {"Vzz_1e21_V_per_m2": -0.3, "asymmetry": 0.58}, "C2": {"Vzz_1e21_V_per_m2": -0.35, "asymmetry": 0.29}, "C3": {"Vzz_1e21_V_per_m2": -0.29, "asymmetry": 0.66}, "C4": {"Vzz_1e21_V_per_m2": -0.35, "asymmetry": 0.39}, "C5": {"Vzz_1e21_V_per_m2": 2.2, "asymmetry": 0.11}, "C6": {"Vzz_1e21_V_per_m2": -0.36, "asymmetry": 0.27}, "C7": {"Vzz_1e21_V_per_m2": -0.58, "asymmetry": 0.63}, "C8": {"Vzz_1e21_V_per_m2": 2.03, "asymmetry": 0.07}, "C9": {"Vzz_1e21_V_per_m2": -0.27, "asymmetry": 0.56}, "C10": {"Vzz_1e21_V_per_m2": -0.38, "asymmetry": 0.39}, "C11": {"Vzz_1e21_V_per_m2": -0.34, "asymmetry": 0.22}, "C12": {"Vzz_1e21_V_per_m2": -0.31, "asymmetry": 0.5}, "H1": {"Vzz_1e21_V_per_m2": 2.76, "asymmetry": 0.02, "isotope": "2H", "quadrupole_coupling_size_MHz": 0.191, "highest_NQR_line_MHz": 0.144}, "H2": {"Vzz_1e21_V_per_m2": 2.76, "asymmetry": 0.01, "isotope": "2H", "quadrupole_coupling_size_MHz": 0.191, "highest_NQR_line_MHz": 0.144}, "H3": {"Vzz_1e21_V_per_m2": 2.7, "asymmetry": 0.02, "isotope": "2H", "quadrupole_coupling_size_MHz": 0.187, "highest_NQR_line_MHz": 0.141}, "H4": {"Vzz_1e21_V_per_m2": 2.67, "asymmetry": 0.02, "isotope": "2H", "quadrupole_coupling_size_MHz": 0.185, "highest_NQR_line_MHz": 0.139}, "H5": {"Vzz_1e21_V_per_m2": 2.71, "asymmetry": 0.01, "isotope": "2H", "quadrupole_coupling_size_MHz": 0.187, "highest_NQR_line_MHz": 0.141}, "H6": {"Vzz_1e21_V_per_m2": 2.06, "asymmetry": 0.35, "isotope": "2H", "quadrupole_coupling_size_MHz": 0.142, "highest_NQR_line_MHz": 0.119}, "H7": {"Vzz_1e21_V_per_m2": 2.73, "asymmetry": 0.02, "isotope": "2H", "quadrupole_coupling_size_MHz": 0.188, "highest_NQR_line_MHz": 0.142}, "H8": {"Vzz_1e21_V_per_m2": 2.65, "asymmetry": 0.04, "isotope": "2H", "quadrupole_coupling_size_MHz": 0.183, "highest_NQR_line_MHz": 0.139}, "H9": {"Vzz_1e21_V_per_m2": 2.76, "asymmetry": 0.02, "isotope": "2H", "quadrupole_coupling_size_MHz": 0.191, "highest_NQR_line_MHz": 0.144}, "H10": {"Vzz_1e21_V_per_m2": 2.76, "asymmetry": 0.02, "isotope": "2H", "quadrupole_coupling_size_MHz": 0.191, "highest_NQR_line_MHz": 0.144}, "H11": {"Vzz_1e21_V_per_m2": 2.69, "asymmetry": 0.02, "isotope": "2H", "quadrupole_coupling_size_MHz": 0.186, "highest_NQR_line_MHz": 0.141}, "H12": {"Vzz_1e21_V_per_m2": 2.72, "asymmetry": 0.02, "isotope": "2H", "quadrupole_coupling_size_MHz": 0.188, "highest_NQR_line_MHz": 0.142}, "H13": {"Vzz_1e21_V_per_m2": 2.71, "asymmetry": 0.01, "isotope": "2H", "quadrupole_coupling_size_MHz": 0.187, "highest_NQR_line_MHz": 0.141}, "H14": {"Vzz_1e21_V_per_m2": 2.62, "asymmetry": 0.02, "isotope": "2H", "quadrupole_coupling_size_MHz": 0.181, "highest_NQR_line_MHz": 0.137}, "H15": {"Vzz_1e21_V_per_m2": 2.77, "asymmetry": 0.01, "isotope": "2H", "quadrupole_coupling_size_MHz": 0.191, "highest_NQR_line_MHz": 0.144}, "H16": {"Vzz_1e21_V_per_m2": 2.76, "asymmetry": 0.02, "isotope": "2H", "quadrupole_coupling_size_MHz": 0.191, "highest_NQR_line_MHz": 0.144}, "H17": {"Vzz_1e21_V_per_m2": 2.79, "asymmetry": 0.02, "isotope": "2H", "quadrupole_coupling_size_MHz": 0.193, "highest_NQR_line_MHz": 0.145}, "H18": {"Vzz_1e21_V_per_m2": 2.77, "asymmetry": 0.02, "isotope": "2H", "quadrupole_coupling_size_MHz": 0.191, "highest_NQR_line_MHz": 0.144}, "H19": {"Vzz_1e21_V_per_m2": 2.59, "asymmetry": 0.04, "isotope": "2H", "quadrupole_coupling_size_MHz": 0.179, "highest_NQR_line_MHz": 0.136}, "H20": {"Vzz_1e21_V_per_m2": 2.73, "asymmetry": 0.02, "isotope": "2H", "quadrupole_coupling_size_MHz": 0.188, "highest_NQR_line_MHz": 0.142}, "H21": {"Vzz_1e21_V_per_m2": 2.69, "asymmetry": 0.02, "isotope": "2H", "quadrupole_coupling_size_MHz": 0.186, "highest_NQR_line_MHz": 0.14}, "H22": {"Vzz_1e21_V_per_m2": 2.65, "asymmetry": 0.03, "isotope": "2H", "quadrupole_coupling_size_MHz": 0.183, "highest_NQR_line_MHz": 0.139}, "H23": {"Vzz_1e21_V_per_m2": 2.71, "asymmetry": 0.02, "isotope": "2H", "quadrupole_coupling_size_MHz": 0.187, "highest_NQR_line_MHz": 0.141}, "H24": {"Vzz_1e21_V_per_m2": 3.2, "asymmetry": 0.16, "isotope": "2H", "quadrupole_coupling_size_MHz": 0.221, "highest_NQR_line_MHz": 0.175}, "O": {"Vzz_1e21_V_per_m2": 28.4, "asymmetry": 0.7, "isotope": "17O", "quadrupole_coupling_size_MHz": 17.6, "highest_NQR_line_MHz": 4.89}, "N": {"Vzz_1e21_V_per_m2": -8.94, "asymmetry": 0.24, "Vzz_axis": "at 66° to the line to its nearest atom, an H", "isotope": "14N", "quadrupole_coupling_size_MHz": 4.42, "highest_NQR_line_MHz": 3.57}}}, "ground_state": {"method": "r²SCAN+rVV10", "program": "dft", "energy_above_hull_meV_per_atom": 99, "magnetic_order": "none"}, "notes_on_the_results": {"notes": ["By Löwdin's projections, N's p orbital along the axis of Vzz holds 1.65 electrons, and the two across it 1.20 each on average. These counts move charge from anions to cations, so they compare only between sites with like neighbours, and to about 0.03 electron. In our tests such counts followed large changes of a gradient, but not always those of about 10%.", "The remaining notes are on the crystal's structure and ground state.", "Its volume ends 6% smaller than in the measured structure from which it began. The calculation leaves out thermal and zero-point expansion."]}, "run_times": {"this_property": ["r²SCAN+rVV10 single point with electric field gradients (76 atoms, 84 k-points): 23 s on 16 vCPUs (AMD EPYC).", "r²SCAN+rVV10 single point (76 atoms, 84 k-points): 33 s on 16 vCPUs (AMD EPYC).", "Together these used 15 vCPU-minutes."]}}